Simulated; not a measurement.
{"formula": "BaAuP", "space_group": "P6_3/mmc", "property": "surface energy and work function", "of": {"face": "(0 0 0 1)", "termination": "half a plane of Ba, with AuP at 2.26 Å beneath it as cut"}, "method": {"name": "r²SCAN+rVV10 on a slab", "program": "dft", "known_error": "In our r²SCAN tests, work functions were 0.2 eV too low on average and up to 0.7 (37 faces of 16 crystals), and five elements' mean surface energies within 21% of measurement; compounds' are untested."}, "notes": ["The surface stress is rough: in our test on one face of a metal, it went from 0.8 to 1.9 N/m with the mesh and the thickness.", "The cut leaves half of one plane on each side, and a face that ends in a whole plane can have very different values.", "The cut breaks 17.8 Ba–Au (3.40 Å) and 17.8 Ba–P (3.40 Å) bonds per nm², for the two new faces together.", "The slab is bare and stoichiometric. A learned potential (PET-OMat) chose its cut and starting positions, from which r²SCAN+rVV10 relaxed it. A reconstruction may have been missed, and no other thickness was tried.", "The values leave out spin–orbit coupling."], "caution": "Some of these results are doubtful; see the notes after them.", "values": {"surface_energy_J_per_m2": 1.07, "work_function_eV": 1.82, "tensile_surface_stress_averaged_over_directions_N_per_m": 0.7, "outer_atoms_move_out_from_slab_middle_A": {"Ba": -0.34}}, "structure": {"cell": {"a": 4.408, "c": 9.038}, "sites": [["Ba", "2a", 0, 0, 0], ["Au", "2c", "1/3", "2/3", 0.25], ["P", "2d", "1/3", "2/3", 0.75]], "relaxed_in": "r²SCAN+rVV10", "starting_structure": "a calculated one from the Materials Project", "slab": {"atoms": 24, "thickness_A": 18.1, "surface_cell": {"a": 4.41, "b": 7.64, "gamma": 90.0}}}, "ground_state": {"method": "r²SCAN+rVV10", "program": "dft", "energy_above_hull_meV_per_atom": 0, "magnetic_order": "none"}, "notes_on_the_results": {"notes": ["Those differ slightly, which adds to the error of any difference between the runs, and can by itself fail a check.", "Another cut of this face gives 1.23 J/m²."]}, "run_times": {"this_property": ["The learned potential PET-OMat, first guess at the structure, which DFT may not use (6 atoms): 9 s on 4 vCPUs (AMD EPYC).", "The learned potential PET-OMat, screening and relaxations of candidate slabs, 3 runs (at most 112 atoms): from 22 s (1 face) to 2.1 min (13 faces) on 16 vCPUs, summing to 3.1 min.", "r²SCAN+rVV10 relaxation in a fixed cell, 4 runs (cell with vacuum): from 40 s (24 atoms, 45 k-points, 7 steps) to 67 s (48 atoms, 20 k-points, 6 steps) on 16 vCPUs (AMD EPYC), summing to 3.4 min.", "r²SCAN+rVV10 single point, 5 runs: from 25 s (12 atoms, 832 k-points) to 73 s (48 atoms, 42 k-points, cell with vacuum) on 16 vCPUs (AMD EPYC), summing to 3.9 min.", "r²SCAN+rVV10 single point (6 atoms, 1,495 k-points): 81 s on 4 vCPUs (AMD EPYC).", "r²SCAN+rVV10 single point (24 atoms, 104 k-points, cell with vacuum): 1.8 min on 16 vCPUs (AMD EPYC).", "r²SCAN+rVV10 single point with band energies (48 atoms, 42 k-points, bands at 14 k-points, cell with vacuum): 87 s on 16 vCPUs (AMD EPYC).", "Together these used 3.7 vCPU-hours.", "These runs were for 4 cuts of its faces together."]}}